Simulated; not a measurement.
{"property": "capture of carriers at a defect's level", "host": "germanium", "formula": "Ge", "space_group": "Fd-3m", "defect": "Al on a site of Ge next to N on a site of Ge", "symbol": "Al_Ge–N_Ge", "level": "(-1/-2)", "series": ["Capture at the levels of Al_Ge–N_Ge in germanium", "Capture at the (-1/-2) level of Al_Ge in germanium, alone and with a neighbouring defect", "Capture at the (-1/-2) level of N_Ge in germanium, alone and with a neighbouring defect"], "method": "Every value is calculated by DFT, and not measured, in our plane-wave PAW DFT code. Each is under its method's name: the screened hybrid HSE06; DD-r²SCAN, which is r²SCAN with a share of 1/ε∞ = 0.065 of unscreened exact exchange; the middle-range hybrid HISS; or plain r²SCAN, whose gap is too narrow. The cell has 216 sites, on the measured lattice (at 298 K, doi:10.1107/S0021889875010965), with a shifted 2×2×2 k-mesh and smooth cutoffs centred on 480 eV (HSE06 and HISS) and 510 eV (DD-r²SCAN and r²SCAN). The defect's runs and the band edges take large frozen cores for Ge. Each charge's start came from a search of many sites, shapes and spins in r²SCAN and HSE06, on an earlier build. HSE06 relaxed those starts. To find two states that a downhill path joins, one charge's structure is then given the other charge and relaxed. Each method relaxed both states at those spins, and followed each along the line through the minima, with closed shells kept unpolarised. Lower electronic states were searched for at both minima's structures, and not at the other points. The points take a looser SCF tolerance than the default, which moved a test's energy by under 0.2 meV. Where the carrier leaves its orbital on the defect, the difference of the two curves is extended as a straight line. Levels have Kumagai and Oba's correction (Phys. Rev. B 89, 195205), and count from that method's own band edges. Cross-sections follow Alkauskas, Yan and Van de Walle (Phys. Rev. B 90, 075202), on each method's anharmonic curves. All take HSE06's electron–phonon coupling with the bands within 26 meV of the edge, uncorrected for the cell's charge, and a point charge's Sommerfeld factor at HSE06's harmonic mean mass. That analysis is by our own code. There is no spin–orbit coupling, dispersion term, vibrational entropy or narrowing of the gap by vibrations.", "lab_check": {"result": "This kind missed most of the marks that were set before it was compared with measurements. Only its levels passed. The figures are HSE06's, mostly for Si, Ge and GaN, and no gate oxide or silicon nitride was checked.", "levels": "Passed in HSE06 and DD-r²SCAN, and missed in the other two. 55 of 57 were found, and missed by 0.13 eV on average (10% of the gap), and by up to 0.67. DD-r²SCAN's missed by 0.13, HISS's by 0.18 and r²SCAN's by 0.28. Differences within a host missed by 0.14 eV, which is 90% of their mean size, though those over 0.2 eV had the right sign in 93% of pairs. The only three in oxides (Ga₂O₃ and ZnO) were all about 0.4 eV too shallow (34 to 71% of their depth). HSE06's gaps of GaN and AlN are 8% too narrow, and the other hybrids' 5 to 16% too wide. Oxides' gaps may be further off.", "relaxation_energies": "Missed. 20 were too large by 0.17 eV on average (53% of the measured mean), as an offset and not a factor, and the other hybrids' were larger still. In GaN about 0.07 eV of that comes from how the measured ones are defined. Changes within a host were good to 28%, and those over 0.1 eV had the right sign in 96% of pairs. Ten phonon energies were 37% too low, largely as they leave out the ions beyond the cell.", "light": "Missed. All 16 energies were too low, by 0.45 eV on average (17%; DD-r²SCAN's missed by 12% and HISS's by 11%) and by up to 1.3 in ZnO, though changes over 0.2 eV within a host all had the right sign. Ten widths in GaN were within 11% on average, but their order was unreliable.", "cross_sections": "Missed badly. 30 of 44 got a value. The 16 that release under three times their relaxation energy were off by a median factor of 10, and by up to 10⁵. The other 14 were off by a median factor of about 6,000, and by up to 10¹⁰ or more, nearly all too low, as were all 7 at attractive centres.", "barriers": "Missed. The cross-sections' own had a value for only 11, which missed by 0.02 eV on average, or as much as their size. Of the 16 classical barriers on the curves, 8 were under 0.1 eV, and the rest were 0.12 to 2.3 eV. So a high barrier or a small cross-section here doesn't show that the real capture is slow."}, "known_error": "A random sample, of 69 levels of 25 defects, was repeated in HSE06 in a cell about twice as large, at one k-point. In gaps over 2 eV the levels moved by 0.3% of the gap on average, the relaxation energies by 1.5% of their mean and the barriers by 5% of theirs. In narrower gaps those were 1.3%, 7% and 27%, the last mostly in a few cases. Cross-sections typically moved under twofold, but at worst by over 10⁵ (in Ge). By the later, fuller set of those repeats, about one in nine distances between the minima, and one in seven Huang–Rhys factors, moved by 10% or more. Searching 26 crossings in all coordinates changed their barriers by about 20% of their mean, and lowered 5 by over 0.1 eV. In a small cell, VASP's HSE06 repeated 172 sums of the two relaxation energies to 0.3% of their mean in the wider gaps, and to 0.5% in the narrower. In one more it ended in another electronic state, and was 55% higher. A barrier that rests on an extended curve is rough. Searching 61 defects again, with three times the random moves, found a lower state at 7 of their 183 stable charges (4%).", "definitions": "Q is the mass-weighted distance along the straight line from the higher charge's minimum (x = 0) to the lower's (x = 1). A charge's relaxation energy is its energy at the other's structure above its own minimum. Its phonon energy is from the cell's curvature along Q about that minimum, and its Huang–Rhys factor counts the phonons in its relaxation. A barrier on the curves is the least classical energy at which the two states meet, with the carrier at its band's edge. Tunnelling or a crossing off the line can make a real activation energy far lower, and a repulsive centre's field adds to it. Marcus's is (released − λ)²/4λ, for the mean relaxation energy λ, where the two are within twofold. A capture is inverted if it releases more than the final charge's relaxation energy. Light's energies are vertical ones, between the level and that band's edge. They're given where they lie in the gap and both charges keep the carrier on the defect, and don't show that it glows. A width is at half height, for a Gaussian. It takes one vibration along the line for all those in the cell, and so is narrower than they would give wherever soft and stiff ones both take part. A cross-section is for direct capture by many phonons alone, into one final structure, and is the coefficient over √(3kT/m), with the density-of-states mass. It leaves out capture through excited or hydrogen-like states, other vibrations, Auger capture and light, so a real one can be far larger. The carrier is taken to be in its band, though many oxides trap holes by themselves. A host's atom between the sites, with an empty site beside it, has sometimes just swung aside by about 1 Å, with its bonds whole. A small v is a vacancy.", "notes_with_values_in_HSE06_unless_they_name_another_method": ["Some of these results are doubtful; see the notes after them."], "band_gap_eV": {"HSE06": 0.79, "DD-r²SCAN": 0.7, "HISS": 1.06, "r²SCAN": 0.45}, "level_above_valence_band_eV": {"HSE06": 0.52, "DD-r²SCAN": 0.5, "HISS": 0.74, "r²SCAN": 0.36}, "distance_between_the_minima_u½Å": {"HSE06": 3.67, "DD-r²SCAN": 3.44, "HISS": 3.61, "r²SCAN": 3.38}, "longest_move_of_an_atom_Å": {"HSE06": 0.4, "DD-r²SCAN": 0.36, "HISS": 0.3, "r²SCAN": 0.39}, "states": [{"charge": -1, "net_spin_μB": 1, "structure_in_HSE06": "One N lies 0.49 Å from a 4-fold site of Ge, with 1 Al at 1.91 Å and 2 Ge at 1.94 Å. One Al lies 0.54 Å from a 4-fold site of Ge, with 1 N at 1.91 Å and 3 Ge at 2.49 to 2.54 Å. Those two atoms are 1.91 Å apart.", "relaxation_energy_eV": {"HSE06": 0.37, "DD-r²SCAN": 0.32, "HISS": 0.39, "r²SCAN": 0.25}, "phonon_energy_meV": {"HSE06": 16, "DD-r²SCAN": 16, "HISS": 16, "r²SCAN": 16}, "Huang_Rhys_factor": {"HSE06": 23.0, "DD-r²SCAN": 20.0, "HISS": 24.0, "r²SCAN": 16.0}}, {"charge": -2, "net_spin_μB": 0, "structure_in_HSE06": "One N lies 0.88 Å from a 4-fold site of Ge, with 1 Al at 1.88 Å and 2 Ge at 1.90 Å. One Al lies 0.60 Å from a 4-fold site of Ge, with 1 N at 1.88 Å and 3 Ge at 2.50 to 2.55 Å. Those two atoms are 1.88 Å apart.", "relaxation_energy_eV": {"HSE06": 0.29, "DD-r²SCAN": 0.26, "HISS": 0.33, "r²SCAN": 0.21}, "phonon_energy_meV": {"HSE06": 15, "DD-r²SCAN": 15, "HISS": 16, "r²SCAN": 14}, "Huang_Rhys_factor": {"HSE06": 20.0, "DD-r²SCAN": 17.0, "HISS": 21.0, "r²SCAN": 15.0}}], "electron_capture": {"reaction": "Al_Ge–N_Ge(-1) + e⁻ → Al_Ge–N_Ge(-2)", "centre": "repulsive", "energy_released_eV": {"HSE06": 0.27, "DD-r²SCAN": 0.21, "HISS": 0.32, "r²SCAN": 0.09}, "barrier_on_the_curves_eV": {"HSE06": 0.0, "DD-r²SCAN": 0.0, "HISS": 0.0, "r²SCAN": 0.03}, "Marcus's_barrier_eV": {"HSE06": 0.0, "DD-r²SCAN": 0.01, "HISS": 0.0, "r²SCAN": 0.02}, "absorbed_light_that_frees_the_carrier_eV": {"HSE06": 0.63, "DD-r²SCAN": 0.53, "HISS": 0.71, "r²SCAN": 0.34}, "doubts_on_the_cross_section": "The coupling was taken at a minimum beyond the stretch over which the curves follow one orbital, so it may be another orbital's.", "direct_multiphonon_cross_section_at_300_K_cm²": {"HSE06": 7.6e-15, "DD-r²SCAN": 5.2e-15, "HISS": 6.7e-15, "r²SCAN": 1.2e-15}, "its_range_among_the_hybrids_in_decades": 0.2, "in_HSE06": {"coupling_eV_per_u½Å": 0.022, "coupling_taken_at": "Al_Ge–N_Ge(-2)", "Sommerfeld_factor_at_300_K": 0.17, "coefficient_at_300_K_cm³_per_s": 1.9e-07, "cross_section_cm²": {"150 K": 7.2e-15, "450 K": 7e-15}, "its_activation_energy_near_300_K_eV": 0.0}}, "hole_capture": {"reaction": "Al_Ge–N_Ge(-2) + h⁺ → Al_Ge–N_Ge(-1)", "centre": "attractive", "energy_released_eV": {"HSE06": 0.52, "DD-r²SCAN": 0.5, "HISS": 0.74, "r²SCAN": 0.36}, "barrier_rests_on_an_extended_curve_in": "HSE06, DD-r²SCAN, HISS and r²SCAN", "barrier_on_the_curves_eV": {"HSE06": 0.01, "DD-r²SCAN": 0.02, "HISS": 0.09, "r²SCAN": 0.01}, "Marcus's_barrier_eV": {"HSE06": 0.03, "DD-r²SCAN": 0.04, "HISS": 0.1, "r²SCAN": 0.02}, "emitted_light_eV": {"HSE06": 0.16, "DD-r²SCAN": 0.18, "HISS": 0.35, "r²SCAN": 0.11}, "its_width_at_0_K_eV": {"HISS": 0.18}, "doubts_on_the_cross_section": "The coupling was taken at a minimum beyond the stretch over which the curves follow one orbital, so it may be another orbital's. An attractive centre often captures much faster through its hydrogen-like states.", "direct_multiphonon_cross_section_at_300_K_cm²": {"HSE06": 6.6e-15, "DD-r²SCAN": 7.8e-15, "HISS": 2.4e-15}, "its_range_among_the_hybrids_in_decades": 0.5, "in_HSE06": {"coupling_eV_per_u½Å": 0.022, "coupling_taken_at": "Al_Ge–N_Ge(-2)", "Sommerfeld_factor_at_300_K": 5.9, "coefficient_at_300_K_cm³_per_s": 1.2e-07, "cross_section_cm²": {"150 K": 1.1e-14, "450 K": 4.5e-15}, "its_activation_energy_near_300_K_eV": -0.02}}, "agreement_between_methods": {"the_level_lies": {"in the gap's upper half": "HSE06, DD-r²SCAN, HISS and r²SCAN"}, "the_lower_barrier_on_the_curves_is": {"neither, within 0.05 eV or both too high": "HSE06, DD-r²SCAN and r²SCAN", "the electron's": "HISS"}, "the_electron's_capture_is": {"not inverted": "HSE06, DD-r²SCAN, HISS and r²SCAN"}, "the_hole's_capture_is": {"inverted": "HSE06, DD-r²SCAN, HISS and r²SCAN"}, "range_of_λ_among_the_hybrids_as_percent_of_its_mean": 22}, "atoms_in_HSE06": {"orbital_that_takes_the_carrier": "By Löwdin's projections at x = 0.5 and one k-point, which can make like atoms differ, it has 39% on Ge6 (mostly p) and 14% on N1 (mostly p), and 15% on the half of the atoms that is furthest from the defect.", "bonds_and_near_distances_that_change_most_Å_from_-1_to_-2": ["Ge2–N1 1.939 → 1.897", "Ge1–N1 1.939 → 1.897", "Ge6–Ge9 2.458 → 2.493", "N1–Al1 1.907 → 1.878", "Ge8–Ge2 2.468 → 2.441", "Ge7–Ge1 2.468 → 2.441"], "columns": "atom | place at x = 0, in Å from the defect's middle | move to x = 1, in Å | moments at x = 0 and 1, in μB", "nearest_atoms": ["N1 | 0.46 0.69 0.46 | -0.21 0.27 -0.21 | 0.13 0.00", "Al1 | -0.46 -0.69 -0.46 | 0.04 0.04 0.04 | 0.02 0.00", "Ge1 | -0.56 1.65 1.81 | -0.04 0.07 -0.03 | 0.01 0.00", "Ge2 | 1.81 1.65 -0.56 | -0.03 0.07 -0.04 | 0.01 0.00", "Ge3 | -2.08 0.32 -2.08 | 0.01 -0.02 0.01 | 0.00 0.00", "Ge4 | -1.99 -2.36 0.68 | 0.03 0.01 0.01 | 0.00 0.00", "Ge5 | 0.68 -2.36 -1.99 | 0.01 0.01 0.03 | 0.00 0.00", "Ge6 | 2.06 -1.08 2.06 | -0.16 0.05 -0.16 | 0.38 0.00", "Ge7 | -2.13 3.15 0.64 | -0.04 0.04 0.00 | 0.00 0.00", "Ge8 | 0.64 3.15 -2.13 | 0.00 0.04 -0.04 | 0.00 0.00", "Ge9 | 3.50 0.28 3.50 | -0.07 -0.10 -0.07 | 0.04 0.00"]}, "curves_in_HSE06": {"columns": "x | Q in u½Å | the cell's energy in eV above its own minimum, of Al_Ge–N_Ge(-1) | of Al_Ge–N_Ge(-2). Brackets mark a point that the curve leaves out, as one charge's electrons are changing their state there or before it, and a dash one that wasn't obtained.", "points": ["-2.59 | -9.51 | 2.591 | –", "-1.98 | -7.28 | 1.476 | –", "-1.23 | -4.52 | 0.566 | –", "-0.59 | -2.16 | 0.140 | (0.580)", "0.00 | 0.00 | 0.000 | 0.288", "0.25 | 0.92 | 0.025 | 0.173", "0.50 | 1.84 | 0.100 | 0.081", "0.75 | 2.75 | 0.219 | 0.021", "1.00 | 3.67 | (0.365) | 0.000", "1.65 | 6.06 | (0.587) | 0.163", "2.23 | 8.18 | – | 0.632", "2.77 | 10.18 | – | 1.428", "3.32 | 12.17 | – | 2.617"]}, "host_crystal": {"primitive_cell_Å": ["0.0000 2.8289 -2.8289", "-2.8285 -2.8288 0.0000", "0.0000 2.8289 2.8289"], "supercell_matrix": [[3, 6, 3], [3, 0, 3], [3, 0, -3]], "nearest_image_Å": 17, "means_over_directions_in_HSE06": {"optical_permittivity": 15.36, "static_permittivity": 15.4}, "masses_of_one_band_and_valley_in_HSE06": {"electron": {"density_of_states": 0.21, "harmonic_mean": 0.12}, "hole": {"density_of_states": 0.39, "harmonic_mean": 0.077}}}, "notes_on_the_results": {"notes_with_values_in_HSE06_unless_they_name_another_method": ["Al_Ge–N_Ge(-1) is never the lowest charge (a negative U), by at least 0.04 eV: 0 and -2 are equal at 0.56 eV from the valence band's edge.", "In HSE06, DD-r²SCAN and r²SCAN the curves leave out one or more points at or between the minima, from where the energy or slope breaks from their trend, so barriers beyond that are less sure."]}, "run_times": ["HSE06 relaxation and search for lower electronic states in our DFT code, 3 runs (216 atoms): 64 to 86 s each on one H100.", "HSE06 in our DFT code: both charges' relaxations, the points of both curves, and the searches for lower electronic states (216 atoms): 571 s on one H100.", "HSE06 relaxation of the perfect supercell, and band edges in the primitive cell, in our DFT code (216 atoms): 23 s on one H200.", "HSE06 electron–phonon couplings with the band edges in our DFT code (216 atoms): 170 s on one H100.", "DD-r²SCAN in our DFT code: both charges' relaxations, the points of both curves, and the searches for lower electronic states (216 atoms): 781 s on one H100.", "DD-r²SCAN relaxation of the perfect supercell, and band edges in the primitive cell, in our DFT code (216 atoms): 24 s on one H200.", "HISS in our DFT code: both charges' relaxations, the points of both curves, and the searches for lower electronic states (216 atoms): 588 s on one H100.", "HISS relaxation of the perfect supercell, and band edges in the primitive cell, in our DFT code (216 atoms): 38 s on one H200.", "r²SCAN in our DFT code: both charges' relaxations, the points of both curves, and the searches for lower electronic states (216 atoms): 11,878 s on 32 vCPUs (Intel Xeon Platinum 8488C).", "r²SCAN relaxation of the perfect supercell, and band edges in the primitive cell, in our DFT code (216 atoms): 76 s on 32 vCPUs (AMD EPYC)."]}